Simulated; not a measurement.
{"material": "amorphous C₆₇Si₃₃ at 2.594 g/cm³", "family": "covalent amorphous films", "design": {"base": "C", "second": "Si", "second_percent": 33, "third": null, "third_percent": 0, "fourth": null, "fourth_percent": 0, "packing": 94}, "nominal_atomic_percent": {"C": 67.0, "Si": 33.0}, "method": "One cell of this glass, which learned potentials quenched from the melt and DFT then relaxed. One cell's values scatter about the glass's. Springs hindered gas molecules from forming while it was hot, and where there is Si they also hinder any O from bonding to C or H. The density is an input. So fast a quench leaves far more dangling bonds than a real film has, and the composition may really crystallise or unmix. VASP then calculated the cells in r²SCAN+rVV10 at one k-point, without spin. A cell counts as relaxed if no force is over 0.15 eV/Å. A learned potential proposes how the ions follow a strain or a field, and directions in which it slides are pinned. That can leave one cell's modulus a fifth too high. The moduli are Voigt's averages, an upper bound. Neighbours are counted within 0.4 Å of the sum of their covalent radii but not across four-membered rings, and their means are over the atoms other than hydrogen. The mean bond length averages each kind of bond's median, and leaves out bonds to hydrogen. The formation energy is from the elements' crystals and molecules, whose runs had their own cutoff and k-meshes, with no correction. The electrons' responses are plain r²SCAN's. The spectrum is of independent electrons on a finer mesh, with the empty bands raised by HSE06's shift. The index is at 633 nm, from ε∞ in a finite field, with that spectrum's dispersion. A defect's absorption can pull a cell's index below √ε∞.", "check_against_measurements": {"summary": "Against measurements on deposited films, at their measured densities, this method's mean error, and its root-mean-square error in a change, were: Young's modulus 15% high and 31% (9 cases, and 4 with no value); index 31% high and 76% (10 cases, and 7 with no value); dielectric constant κ 4% low and 23% (13 cases, and 1 with no value). Over amorphous materials of all sorts, they were 1% high and 2% for 50 bond lengths, and 1% high and 13% for 53 coordination numbers. The index did no better than predicting no change. No formation energy or thermal conductivity was compared.", "properties": {"Young's modulus": {"bar": "missed, with an error in a change of 31%, against a bar of 22% and 143% for predicting no change", "least_change_taken_as_resolved": "37%"}, "dielectric constant κ": {"bar": "missed, with an error in a change of 23%, against a bar of 15% and 40% for predicting no change", "least_change_taken_as_resolved": "27%"}, "mean bond length": {"bar": "missed, with an error in a change of 2.7% among films, against a bar of 2% and 22% for predicting no change", "least_change_taken_as_resolved": "4%"}, "mean coordination number": {"bar": "missed, with an error in a change of 13% (15% among films), against a bar of 10% and 69% for predicting no change", "least_change_taken_as_resolved": "17%"}}, "failed": {"refractive index": "an error in a change of 76%, against a bar of 3.5% and 18% for predicting no change"}}, "atoms_in_the_cell": {"C": 67, "Si": 33}, "density_g_per_cm3": 2.594, "youngs_modulus_gpa": 230.159, "mean_coordination": 3.62, "mean_bond_length_angstrom": 1.798, "formation_energy_ev_per_atom": 0.464, "pressure_gpa": 0.844, "bulk_modulus_gpa": 151.625, "shear_modulus_gpa": 92.284, "failures": [], "structure_from_the_learned_potential": {"cubic_cell_side_angstrom": 10.349, "positions_angstrom": {"C": [[1.366, 1.953, 8.989], [4.745, 4.865, 3.783], [4.303, 2.574, 5.055], [6.33, 2.927, 3.741], [10.345, 7.077, 8.716], [10.06, 8.789, 7.038], [10.186, 7.0, 0.868], [7.887, 0.941, 3.456], [5.126, 3.491, 4.189], [7.365, 9.472, 5.045], [2.326, 4.431, 4.268], [6.074, 8.991, 4.847], [5.722, 1.166, 8.951], [6.548, 1.51, 3.657], [3.512, 7.109, 6.938], [8.469, 3.073, 2.595], [6.059, 6.326, 0.264], [4.375, 6.851, 8.19], [4.097, 7.809, 5.789], [7.92, 9.409, 6.305], [8.18, 10.085, 4.0], [8.984, 1.729, 2.825], [7.374, 8.684, 7.333], [7.713, 4.837, 1.294], [9.205, 0.897, 7.237], [8.149, 8.588, 8.611], [0.984, 6.662, 7.638], [2.216, 7.573, 7.677], [1.456, 1.694, 1.589], [1.012, 9.367, 3.824], [2.576, 0.95, 1.158], [5.618, 5.751, 3.169], [9.931, 3.853, 7.68], [1.117, 5.197, 9.89], [3.483, 9.376, 10.134], [3.8, 9.347, 3.811], [9.514, 8.089, 8.272], [5.347, 9.567, 3.623], [7.805, 1.468, 7.46], [7.439, 4.77, 9.237], [7.579, 8.928, 0.644], [7.12, 1.004, 8.665], [2.653, 3.979, 7.381], [5.488, 4.584, 6.777], [7.252, 2.309, 6.508], [9.876, 10.265, 0.078], [0.197, 6.412, 10.01], [5.466, 0.696, 3.856], [2.403, 9.887, 0.669], [3.358, 8.165, 4.701], [6.197, 8.028, 7.108], [9.36, 2.975, 0.335], [6.292, 7.277, 9.531], [4.809, 1.93, 8.197], [3.805, 1.585, 0.851], [7.584, 3.678, 3.62], [4.313, 1.204, 4.503], [1.721, 3.133, 1.577], [9.195, 9.968, 6.733], [8.575, 3.708, 1.371], [5.468, 8.26, 5.902], [3.32, 5.165, 3.693], [3.358, 0.234, 4.534], [7.311, 8.15, 9.77], [5.837, 7.049, 8.151], [1.17, 1.919, 5.65], [7.029, 5.253, 0.155]], "Si": [[10.194, 2.462, 4.325], [3.956, 5.267, 7.237], [0.812, 3.414, 10.34], [9.583, 9.065, 3.375], [1.172, 0.105, 9.517], [0.304, 2.108, 7.356], [7.372, 5.41, 3.026], [1.495, 9.299, 7.391], [1.703, 0.149, 5.263], [1.157, 4.862, 8.032], [2.764, 5.762, 0.355], [9.978, 1.347, 1.249], [3.416, 3.404, 0.742], [8.315, 3.295, 5.321], [5.942, 9.111, 1.705], [0.97, 4.068, 3.072], [4.858, 0.291, 0.087], [5.208, 6.879, 1.779], [1.566, 7.65, 4.423], [8.186, 10.205, 9.656], [2.361, 9.049, 2.438], [8.734, 3.598, 9.063], [5.482, 2.798, 6.685], [2.586, 3.192, 5.611], [8.92, 5.111, 6.544], [9.411, 8.696, 1.125], [0.294, 6.225, 2.518], [6.802, 5.41, 7.649], [3.14, 2.642, 8.725], [8.988, 6.883, 3.986], [3.246, 7.657, 9.38], [10.316, 7.091, 6.063], [2.804, 6.625, 2.476]]}}, "structure_relaxed_by_dft": {"cubic_cell_side_angstrom": 10.349, "positions_angstrom": {"C": [[1.391, 1.958, 9.004], [4.737, 4.885, 3.779], [4.305, 2.569, 5.061], [6.318, 2.93, 3.741], [10.329, 7.067, 8.728], [10.042, 8.788, 7.054], [10.211, 7.021, 0.876], [7.882, 0.936, 3.456], [5.117, 3.503, 4.165], [7.355, 9.472, 5.051], [2.305, 4.458, 4.289], [6.062, 8.985, 4.867], [5.76, 1.178, 8.943], [6.553, 1.508, 3.66], [3.499, 7.089, 6.93], [8.456, 3.066, 2.58], [6.095, 6.332, 0.283], [4.391, 6.784, 8.207], [4.09, 7.803, 5.806], [7.903, 9.427, 6.326], [8.174, 10.078, 4.009], [8.998, 1.728, 2.851], [7.348, 8.694, 7.348], [7.687, 4.827, 1.281], [9.216, 0.911, 7.25], [8.131, 8.594, 8.618], [0.999, 6.667, 7.659], [2.219, 7.571, 7.654], [1.482, 1.667, 1.613], [1.019, 9.363, 3.811], [2.601, 0.937, 1.157], [5.603, 5.804, 3.185], [9.919, 3.859, 7.709], [1.153, 5.203, 9.91], [3.542, 9.367, 10.093], [3.802, 9.334, 3.825], [9.482, 8.077, 8.281], [5.349, 9.558, 3.636], [7.829, 1.524, 7.445], [7.318, 4.601, 9.215], [7.558, 8.965, 0.654], [7.148, 1.035, 8.655], [2.655, 3.974, 7.389], [5.469, 4.593, 6.672], [7.274, 2.347, 6.473], [9.886, 10.278, 0.063], [0.203, 6.421, 10.009], [5.469, 0.689, 3.861], [2.425, 9.875, 0.634], [3.345, 8.159, 4.708], [6.189, 8.008, 7.125], [9.391, 2.968, 0.335], [6.309, 7.254, 9.532], [4.837, 1.94, 8.179], [3.82, 1.589, 0.828], [7.57, 3.688, 3.61], [4.308, 1.204, 4.504], [1.752, 3.12, 1.596], [9.176, 9.979, 6.75], [8.576, 3.687, 1.368], [5.457, 8.252, 5.921], [3.317, 5.186, 3.715], [3.367, 0.221, 4.559], [7.284, 8.169, 9.784], [5.869, 6.983, 8.139], [1.153, 1.923, 5.65], [6.975, 5.168, 0.135]], "Si": [[10.209, 2.472, 4.318], [3.953, 5.273, 7.226], [0.832, 3.419, 0.004], [9.584, 9.069, 3.375], [1.187, 0.112, 9.526], [0.32, 2.119, 7.379], [7.351, 5.43, 3.017], [1.491, 9.315, 7.402], [1.704, 0.142, 5.282], [1.153, 4.859, 8.049], [2.788, 5.834, 0.343], [9.991, 1.333, 1.273], [3.454, 3.404, 0.784], [8.336, 3.374, 5.306], [5.95, 9.146, 1.733], [0.968, 4.078, 3.055], [4.898, 0.283, 0.066], [5.193, 6.92, 1.762], [1.553, 7.655, 4.449], [8.211, 10.209, 9.625], [2.403, 9.074, 2.43], [8.693, 3.517, 9.069], [5.481, 2.806, 6.641], [2.588, 3.196, 5.61], [8.9, 5.146, 6.598], [9.402, 8.722, 1.117], [0.305, 6.219, 2.517], [6.756, 5.348, 7.642], [3.158, 2.613, 8.681], [8.964, 6.881, 3.97], [3.288, 7.681, 9.369], [10.281, 7.097, 6.059], [2.781, 6.628, 2.5]]}}, "run_times": ["melt and quenches on learned NEPs in LAMMPS, and an anneal on PET-MAD-S 1.6, 6 runs (100 atoms): 2,757 to 5,948 s each on 4 vCPUs (AMD EPYC, Intel Xeon).", "r²SCAN+rVV10 relaxation in VASP, 5 runs (100 atoms): 418 to 800 s each on 16 vCPUs (AMD EPYC).", "r²SCAN response to a field in VASP, 2 runs (100 atoms): 1,748 to 2,065 s each on 16 vCPUs (AMD EPYC).", "r²SCAN+rVV10 force constants in VASP, 2 runs (100 atoms): 467 to 761 s each on 16 vCPUs (AMD EPYC).", "r²SCAN+rVV10 elastic constants in VASP, 5 runs (100 atoms): 627 to 1,156 s each on 16 vCPUs (AMD EPYC).", "HSE06 levels in VASP, 3 runs (100 atoms): 88 to 136 s each on 16 vCPUs (AMD EPYC, Intel Xeon).", "r²SCAN optical spectrum in VASP, 3 runs (100 atoms): 343 to 435 s each on 16 vCPUs (AMD EPYC).", "r²SCAN response to a field in VASP, with no result: 54 s on 16 vCPUs (AMD EPYC)."]}